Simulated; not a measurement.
{"material": "amorphous Si₅₈Ca₃₃Zr₉ oxide", "nominal_atomic_percent": {"Ca": 12.36, "O": 62.55, "Si": 21.72, "Zr": 3.37}, "how_its_cells_were_made": "The learned potential PET-MAD-S 1.6 cooled 6 melts of about 100 atoms (starting temperature 3700 to 4300 K) at 81 to 94 K/ps, with its pressure corrected to DFT's, to 45% of their starting temperature, and then to 300 K in a few ps. VASP, in r²SCAN+rVV10 without spin, then relaxed each glass's atoms and volume at 0 K. Springs kept the hot anions from pairing. So fast a quench leaves more disorder than a real glass has, and the composition may really crystallise or unmix.", "cell": "Number 5 of 6. One cell's values scatter about the glass's.", "atoms_in_the_cell": {"Ca": 12, "O": 62, "Si": 21, "Zr": 4}, "structure": {"method": "A learned potential's quench, last relaxed in r²SCAN+rVV10 by our DFT code.", "cubic_cell_side_angstrom": 10.921, "positions_angstrom": {"Ca": [[3.17, 1.68, 5.92], [7.95, 10.09, 7.2], [4.12, 7.18, 0.0], [5.25, 3.73, 3.06], [1.19, 8.94, 5.42], [2.7, 0.81, 10.88], [6.13, 4.38, 10.75], [9.56, 4.74, 5.23], [10.02, 0.76, 0.0], [6.65, 6.82, 7.05], [0.27, 8.32, 9.89], [6.14, 3.52, 6.69]], "O": [[3.87, 3.04, 7.39], [8.45, 5.34, 7.2], [7.66, 0.97, 4.32], [10.29, 6.08, 1.4], [6.7, 0.26, 9.15], [10.91, 5.77, 6.87], [8.35, 3.45, 3.56], [7.52, 10.9, 1.13], [9.76, 10.56, 8.51], [2.39, 2.91, 0.88], [10.78, 4.0, 3.01], [0.99, 0.68, 1.67], [8.13, 8.42, 5.61], [7.44, 8.31, 8.55], [6.54, 5.12, 4.84], [5.59, 9.04, 10.28], [7.87, 8.34, 0.35], [8.05, 9.06, 2.98], [3.96, 10.63, 8.99], [9.85, 1.31, 2.91], [4.16, 8.5, 4.54], [5.79, 10.48, 5.38], [7.54, 1.59, 7.13], [8.36, 4.49, 10.79], [1.21, 7.89, 1.23], [6.31, 2.99, 9.0], [6.41, 2.48, 1.49], [1.5, 6.13, 3.11], [5.09, 0.58, 0.25], [8.67, 2.07, 9.6], [2.18, 7.39, 6.64], [10.62, 10.7, 5.04], [1.81, 9.51, 3.21], [3.19, 10.27, 6.09], [3.63, 7.73, 2.2], [10.24, 3.04, 0.51], [10.16, 4.16, 8.84], [5.0, 5.34, 7.74], [9.96, 6.82, 9.1], [0.92, 0.65, 9.62], [6.02, 7.21, 3.27], [2.29, 5.1, 8.02], [9.78, 2.29, 5.35], [5.55, 0.37, 2.86], [1.84, 4.99, 5.44], [1.15, 9.63, 7.82], [2.56, 7.82, 9.48], [8.57, 6.53, 3.85], [3.92, 5.87, 4.07], [7.14, 5.17, 2.17], [6.15, 6.59, 10.21], [0.68, 1.2, 7.03], [4.31, 4.88, 1.27], [2.74, 3.66, 3.38], [9.84, 9.77, 1.23], [4.92, 8.6, 7.05], [10.36, 8.45, 3.92], [3.71, 4.22, 9.87], [1.87, 5.48, 0.55], [2.99, 9.7, 0.7], [5.25, 2.12, 4.83], [1.31, 1.73, 4.5]], "Si": [[8.85, 2.0, 3.99], [9.77, 5.61, 8.11], [4.45, 7.31, 3.53], [0.12, 1.27, 5.51], [6.18, 0.92, 1.44], [3.77, 4.42, 8.21], [6.88, 7.99, 10.0], [1.63, 5.88, 6.8], [2.43, 8.85, 1.87], [3.04, 4.32, 0.44], [8.24, 9.45, 1.43], [0.35, 0.09, 8.24], [8.79, 8.18, 4.18], [2.46, 5.13, 3.96], [4.56, 9.48, 5.74], [5.34, 10.59, 9.83], [9.39, 3.48, 10.07], [0.93, 6.32, 1.6], [7.03, 5.96, 3.57], [7.28, 1.78, 8.69], [6.05, 0.8, 4.36]], "Zr": [[9.12, 4.5, 1.8], [1.08, 2.56, 2.52], [10.85, 10.36, 2.94], [3.07, 8.93, 8.06]]}}, "density": {"method": "The volume that VASP's r²SCAN+rVV10 gave after the learned potential's quench.", "known_error": "It was 4% from the measured density (root mean square) in 45 oxide glasses and dense films.", "g_per_cm3": 3.09}, "thermal_conductivity": {"method": "Calculated by the harmonic theory of Allen and Feldman, in r²SCAN+rVV10 without spin, by our plane-wave PAW DFT code. That relaxed the cell's atoms again at its volume, to 0.003 eV/Å, and found its force constants by perturbation theory, at 500 eV and Γ. They were interpolated to 4×4×4 wavevectors, with the long-ranged forces of the Born charges. A mode's diffusivity sums its couplings to the others by the heat flux, and we gave that sum's delta function a Gaussian's standard deviation of 1.3 meV, which is four spacings of the lower half of the modes. The modes have Bose–Einstein statistics, and the structure is frozen at every temperature. Anharmonicity, the long free paths of sound waves, any electrons' heat and a film's interfaces are left out.", "known_error": "It usually reads low, and it failed its check on films. For about 55 bulk oxide glasses at room temperature, it gave a median 0.8 of the measured value, and 0.65 to 1.1 for eight in ten. About a quarter of those were measured as diffusivities, which we multiplied by our own heat capacities. For 19 oxide and nitride films the median was 0.8 too, but that range was 0.5 to 1.6, and it predicted the changes between one laboratory's films no better than assuming none. In–Zn and In–Ga–Zn oxides read 0.45 to 0.75, and no oxide of Hf or Zr could be checked. Other temperatures are nearly unchecked, and the cold values can be much lower still, as Si₃N₄'s was at 100 K.", "at_300_k_w_per_m_k": 0.818, "along_x_y_and_z_at_300_k_w_per_m_k": [0.778, 0.824, 0.853], "by_temperature_w_per_m_k": {"100 K": 0.445, "150 K": 0.597, "200 K": 0.698, "250 K": 0.768, "300 K": 0.818, "400 K": 0.886, "500 K": 0.928, "600 K": 0.955}}, "dielectric_response": {"method": "Perturbation theory in r²SCAN+rVV10 by our DFT code, on a shifted 2×2×2 mesh, with the ions' part from the harmonic modes at Γ. One soft mode can dominate that part in a cell.", "known_error": "These weren't themselves checked against measurements. In 356 oxide cells both constants were a median 2% above those of a method in VASP, whose static constant erred by about 25% against measured oxides. That one was 1.6 to 1.8 times too high for five of nine films with much La or Zr, and only 0.4 to 0.6 of the four highest measured constants, those of Nb₂O₅, SrTa₂O₆, LaLuO₃ and a bismuth borate.", "electronic_dielectric_constant": 2.81, "static_dielectric_constant": 9.58, "mean_born_charges_e": {"Ca": 2.41, "O": -1.83, "Si": 3.2, "Zr": 4.4}}, "run_times": ["r²SCAN+rVV10 relaxation, perturbation theory with a field and Allen–Feldman sums in our DFT code (99 atoms): 505 s on 16 vCPUs (AMD EPYC)."]}